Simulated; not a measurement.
{"formula": "Y3ScGa2", "space_group": "Ibam", "property": "Bader charges", "method": {"name": "r²SCAN, with Bader's analysis of the density", "program": "our DFT code", "known_error": "In our tests on over 100 crystals, our DFT code's and VASP's mean charges of an element differed by 0.01 e in the median, and by about 0.3 e at most, in perchlorates, where our DFT code's match a calculation with all the electrons."}, "notes": ["Sites are numbered by element in the order of the structure's list, and are given only where an element's atoms differ by 0.05 e or more.", "A Bader charge is not an oxidation state: in a salt it's usually smaller, and in an alloy it also counts how the atoms share the space.", "Our own script averages the atoms' charges, and gives any maximum of the density on a bond between two like atoms of a non-metal or metalloid to those atoms.", "Electrons between the atoms, as in an electride, count as an atom's unless the density has a maximum there.", "The remaining notes are on the crystal's structure and ground state.", "r²SCAN can give a metal moments that are too large, or that the real one lacks, and can choose the wrong order."], "structure": {"cell": {"a": 6.253, "b": 15.656, "c": 6.23}, "sites": [["Y", "4a", 0, 0, 0.25], ["Y", "8j", 0.2414, 0.3193, 0], ["Sc", "4b", 0.5, 0, 0.25], ["Ga", "8j", 0.2404, 0.6279, 0]], "relaxed_in": "r²SCAN", "starting_structure": "a calculated one from the Alexandria database"}, "values": {"mean_charges_e": {"Y": 1.31, "Sc": 1.11, "Ga": -2.52}, "charges_of_unlike_sites_e": {"Y1": 1.03, "Y2": 1.45}, "mean_basin_volumes_Å3": {"Y": 19.9, "Sc": 15.2, "Ga": 38.8}}, "ground_state": {"method": "r²SCAN", "program": "our DFT code", "energy_above_hull_meV_per_atom": 64, "magnetic_order": "ferromagnetic"}, "run_times": {"this_property": ["Our DFT code, r²SCAN single point with Bader charges, 2 runs (12 atoms, 288 k-points, spin-polarised): 39 s to 1.7 min each on 16 vCPUs (AMD EPYC)."]}}